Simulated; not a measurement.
{"material": "amorphous Ge₃₂As₁₃Se₅₅", "family": "infrared chalcogenide glasses", "design": {"base": "Se", "second": "Ge", "second_percent": 32, "third": "As", "third_percent": 13, "fourth": null, "fourth_percent": 0}, "nominal_atomic_percent": {"As": 13.0, "Ge": 32.0, "Se": 55.0}, "method": "One cell of this glass, which learned potentials quenched from the melt and DFT then relaxed. One cell's values scatter about the glass's. The melts were cooled under a load, which was chosen to bring six trial glasses near their measured densities. So fast a quench leaves more disorder than a real glass has, and the composition may really crystallise or unmix. VASP then calculated the cells in r²SCAN+rVV10 at one k-point, without spin. A cell counts as relaxed if no force is over 0.15 eV/Å. A learned potential proposes how the ions follow a strain or a field, and directions in which it slides are pinned. That can leave one cell's modulus a fifth too high. The moduli are Voigt's averages, an upper bound. Neighbours are counted within 0.4 Å of the sum of their covalent radii but not across four-membered rings, and their means are over the atoms. The mean bond length averages each kind of bond's median. The formation energy is from the elements' crystals and molecules, whose runs had their own cutoff and k-meshes, with no correction. The electrons' responses are plain r²SCAN's. The spectrum is of independent electrons on a finer mesh, with the empty bands raised by HSE06's shift. Tauc's line is fitted where α is 100,000 to 400,000 per cm. The index is at 1550 nm, from that spectrum alone. The index leaves out the defects' absorption, below the Tauc gap or under 0.25 eV in r²SCAN. A nearly gapless cell's index can be a fifth from the others'.", "check_against_measurements": {"summary": "Against measurements on chalcogenide films and glasses, this method's mean error, and its root-mean-square error in a change, were: density 3% low and 4% (32 cases, and 1 with no value); Young's modulus 14% low and 20% (32 cases); index 7% high and 11% (18 cases); dielectric constant κ 4% high and 24% (8 cases, and 2 with no value); Tauc gap 22% low and 29% (27 cases). Over amorphous materials of all sorts, they were 1% high and 2% for 50 bond lengths, and 1% high and 13% for 53 coordination numbers. Between like materials the Tauc gap did no better than predicting no change. There were too few cases to judge dielectric constant κ. No formation energy or thermal conductivity was compared.", "properties": {"density": {"bar": "met", "least_change_taken_as_resolved": "10%"}, "Young's modulus": {"bar": "missed, with an error in a change of 20%, against a bar of 13% and 44% for predicting no change", "least_change_taken_as_resolved": "22%"}, "refractive index": {"bar": "missed, with an error in a change of 11%, against a bar of 3.5% and 22% for predicting no change", "least_change_taken_as_resolved": "13%"}, "mean bond length": {"bar": "missed, with an error in a change of 2.7% among films, against a bar of 2% and 22% for predicting no change", "least_change_taken_as_resolved": "4%"}, "mean coordination number": {"bar": "missed, with an error in a change of 13% (15% among films), against a bar of 10% and 69% for predicting no change", "least_change_taken_as_resolved": "17%"}}, "failed": {"Tauc gap, between like materials": "an error in a change of 29%, against a bar of 9% and 24% for predicting no change"}}, "atoms_in_the_cell": {"As": 12, "Ge": 32, "Se": 54}, "density_g_per_cm3": 4.539, "youngs_modulus_gpa": 21.064, "mean_coordination": 2.816, "mean_bond_length_angstrom": 2.433, "formation_energy_ev_per_atom": -0.131, "static_dielectric_constant": 14.851, "refractive_index": 2.997, "tauc_gap_ev": 1.275, "bulk_modulus_gpa": 16.321, "shear_modulus_gpa": 8.197, "electronic_dielectric_constant": 8.61, "hse06_gap_between_levels_at_gamma_ev": 1.003, "failures": [], "structure_from_the_learned_potential": {"cubic_cell_side_angstrom": 14.015, "positions_angstrom": {"As": [[10.932, 10.672, 8.649], [0.985, 2.972, 6.937], [13.915, 7.936, 6.01], [3.036, 12.862, 2.227], [8.045, 9.352, 5.567], [13.694, 6.245, 7.828], [5.578, 7.749, 2.006], [3.429, 11.299, 10.837], [10.959, 11.487, 5.315], [2.123, 6.526, 8.034], [4.69, 11.701, 0.782], [8.36, 1.155, 2.848]], "Ge": [[10.71, 13.672, 11.699], [8.901, 12.082, 9.054], [3.484, 1.856, 4.857], [8.315, 3.856, 6.078], [2.2, 7.188, 3.275], [2.247, 7.411, 10.293], [9.655, 7.919, 2.549], [2.638, 1.529, 12.689], [12.658, 8.847, 12.802], [0.025, 13.353, 10.442], [5.027, 4.134, 2.452], [3.456, 1.022, 1.09], [3.815, 9.488, 1.428], [4.9, 12.696, 3.812], [8.802, 5.787, 10.822], [6.4, 1.96, 12.879], [2.891, 6.582, 13.715], [9.409, 1.475, 0.593], [13.711, 0.981, 13.618], [0.274, 8.844, 10.817], [12.861, 5.452, 10.714], [4.445, 1.049, 10.371], [4.391, 3.559, 7.995], [4.197, 8.967, 10.305], [10.868, 4.639, 3.56], [11.426, 2.869, 6.543], [7.315, 8.906, 9.891], [12.106, 9.832, 2.366], [12.037, 1.324, 2.696], [5.522, 11.358, 7.413], [7.038, 3.837, 9.899], [9.97, 7.017, 12.77]], "Se": [[10.308, 13.994, 3.541], [4.325, 10.983, 5.386], [0.822, 3.014, 13.552], [1.172, 10.938, 9.862], [2.821, 8.914, 13.319], [1.753, 0.811, 6.053], [8.526, 3.516, 3.48], [9.807, 13.25, 13.846], [4.035, 3.993, 5.688], [1.239, 13.351, 12.716], [9.361, 0.27, 9.858], [9.776, 10.302, 2.258], [6.034, 13.901, 11.921], [5.965, 8.071, 11.646], [12.241, 1.462, 11.776], [5.554, 0.719, 4.85], [2.712, 2.747, 2.712], [10.323, 9.371, 6.4], [5.192, 3.547, 11.656], [2.065, 9.542, 3.091], [8.803, 6.552, 0.806], [13.071, 2.122, 8.105], [5.551, 8.992, 8.13], [1.385, 5.978, 1.39], [10.383, 9.373, 12.449], [8.307, 7.278, 4.432], [12.135, 11.86, 11.087], [12.703, 2.906, 4.373], [11.339, 2.85, 1.03], [2.219, 3.212, 9.009], [12.372, 6.418, 13.129], [8.571, 2.872, 12.902], [5.786, 1.857, 1.206], [13.553, 10.196, 0.516], [7.636, 12.415, 7.029], [11.988, 7.503, 2.853], [10.636, 5.109, 6.171], [12.073, 12.305, 7.322], [1.964, 8.714, 7.002], [5.139, 5.918, 0.394], [10.739, 4.506, 10.128], [2.375, 5.507, 11.705], [6.57, 11.882, 2.308], [7.555, 11.097, 10.734], [13.042, 11.104, 4.158], [4.489, 6.829, 3.912], [5.839, 1.73, 8.331], [0.743, 6.062, 4.744], [12.607, 7.804, 9.377], [13.613, 13.899, 1.727], [9.034, 7.582, 9.107], [4.098, 12.617, 8.961], [5.554, 5.45, 8.716], [9.429, 1.723, 6.731]]}}, "structure_relaxed_by_dft": {"cubic_cell_side_angstrom": 13.992, "positions_angstrom": {"As": [[11.162, 10.693, 8.741], [0.989, 3.014, 6.919], [13.961, 8.066, 6.089], [2.994, 12.863, 2.445], [8.216, 9.338, 5.615], [13.708, 6.252, 7.802], [5.51, 7.719, 2.075], [3.095, 11.232, 10.882], [11.057, 11.419, 5.374], [2.178, 6.517, 8.027], [4.554, 11.737, 0.851], [8.388, 1.142, 2.836]], "Ge": [[10.664, 13.671, 11.613], [9.121, 12.107, 8.82], [3.539, 1.922, 4.925], [8.324, 3.995, 5.996], [2.066, 7.109, 3.221], [2.225, 7.51, 10.243], [9.719, 8.033, 2.411], [2.812, 1.457, 12.617], [13.005, 8.34, 13.525], [0.037, 13.107, 10.254], [5.11, 4.084, 2.52], [3.33, 1.011, 1.19], [3.741, 9.462, 1.482], [4.943, 12.715, 3.919], [8.712, 5.799, 10.819], [6.24, 1.888, 12.892], [2.838, 6.54, 13.682], [9.398, 1.409, 0.561], [13.729, 0.973, 13.443], [0.201, 8.673, 11.13], [12.608, 4.933, 10.712], [4.162, 0.817, 10.293], [4.379, 3.538, 8.122], [4.181, 9.053, 10.187], [10.85, 4.7, 3.386], [11.415, 2.966, 6.438], [7.285, 9.019, 9.838], [12.143, 10.146, 2.192], [12.019, 1.352, 2.642], [5.811, 11.886, 7.608], [6.936, 3.932, 10.183], [10.03, 6.705, 12.774]], "Se": [[10.356, 13.989, 3.605], [4.537, 11.131, 5.563], [0.909, 2.98, 13.203], [0.957, 10.717, 9.789], [2.762, 8.873, 13.363], [1.811, 0.838, 6.097], [8.502, 3.538, 3.37], [9.773, 13.176, 13.773], [4.065, 4.039, 5.813], [1.242, 13.289, 12.593], [9.423, 0.319, 9.725], [9.757, 10.427, 2.289], [5.844, 13.799, 11.889], [5.931, 8.322, 11.668], [12.145, 1.51, 11.742], [5.625, 0.829, 4.851], [2.736, 2.855, 2.804], [10.5, 9.298, 6.434], [5.033, 3.632, 11.945], [1.941, 9.453, 3.053], [8.69, 6.596, 0.804], [13.011, 2.192, 8.035], [5.56, 9.214, 8.112], [1.317, 5.846, 1.348], [10.775, 8.928, 12.579], [8.498, 7.277, 4.352], [12.024, 11.775, 11.081], [12.712, 2.985, 4.292], [11.294, 2.858, 0.978], [2.141, 3.281, 9.04], [12.017, 5.412, 13.051], [8.458, 2.749, 12.865], [5.724, 1.736, 1.259], [13.382, 10.732, 0.321], [8.23, 12.244, 6.649], [12.1, 7.715, 2.354], [10.64, 5.206, 6.01], [12.27, 12.308, 7.305], [2.127, 8.704, 6.919], [5.104, 5.907, 0.429], [10.393, 4.419, 9.778], [2.36, 5.538, 11.622], [6.51, 11.92, 2.268], [7.687, 11.241, 10.522], [13.139, 11.146, 4.098], [4.354, 6.71, 3.908], [5.669, 1.6, 8.425], [0.562, 6.117, 4.732], [12.634, 7.459, 9.633], [13.633, 13.969, 1.642], [8.993, 7.607, 9.167], [3.434, 12.715, 9.076], [5.553, 5.449, 8.797], [9.409, 1.856, 6.666]]}}, "run_times": ["melt and quench on a learned NEP in LAMMPS, and an anneal on PET-MAD-S 1.6, 6 runs (96 to 102 atoms): 1,126 to 1,369 s each on 4 vCPUs (AMD EPYC).", "r²SCAN+rVV10 relaxation in VASP, 6 runs (96 to 102 atoms): 844 to 1,721 s each on 16 vCPUs (AMD EPYC, Intel Xeon).", "r²SCAN response to a field in VASP, 4 runs (96 to 102 atoms): 1,844 to 3,014 s each on 16 vCPUs (AMD EPYC, Intel Xeon).", "r²SCAN+rVV10 force constants in VASP, 4 runs (96 to 102 atoms): 471 to 736 s each on 16 vCPUs (AMD EPYC, Intel Xeon).", "r²SCAN+rVV10 elastic constants in VASP, 6 runs (96 to 102 atoms): 709 to 1,121 s each on 16 vCPUs (AMD EPYC, Intel Xeon).", "HSE06 levels in VASP, 4 runs (96 to 102 atoms): 164 to 287 s each on 16 vCPUs (AMD EPYC, Intel Xeon).", "r²SCAN optical spectrum in VASP, 4 runs (96 to 102 atoms): 317 to 739 s each on 16 vCPUs (AMD EPYC, Intel Xeon)."]}